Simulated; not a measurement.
{"material": "amorphous SiO₂/largely crystalline HfO₂ with an oxide layer of 75% Rb and 25% Nb", "family": "dipole layers between amorphous silica and largely crystalline hafnia", "design": {"dopant": "Nb", "codopant": "Rb", "share": 75}, "added_cations_1e14_per_cm2": {"Nb": 1.81, "Rb": 5.44}, "method": "Learned potentials made this structure. NEP89 quenched the two films, and PET-MAD relaxed them, and then, with every mass set to 25 u, melted the middle of the stack at 5000 K, held it at 3200 K for 4.5 ps, cooled it to 1400 K in 9 ps and then to 100 K, and relaxed it. r²SCAN at 500 eV (PAW, Γ point, dipole correction) then relaxed it for up to 12 steps, towards 0.12 eV/Å. Atoms tagged 0 stayed where the potentials put them, and those tagged 2 moved as one body. The undoped stacks' and crystalline oxides' values were calculated beforehand in the DFT code, with the same PAW files. A threshold shift is the vacuum step of a blank, which is the same stack with a layer of HfO₂, less this stack's.", "check_against_measurements": "This method missed its check: for six elements, differences between mean shifts were 0.32 V off, where 0.25 was allowed and predicting no change gives 0.44. That supports a large change's direction, and not its size. The other quantities are unchecked. No measured shift was compared for Nb. No measured shift was compared for Rb.", "limits": "There is no silicon channel, gate metal or fixed charge, and the layer was put at the interface by hand. The potentials have no explicit long-range electrostatics. PET-MAD's energies favour large dipoles more than r²SCAN's do, so it probably exaggerates differences between layers. The slab's free faces can set its gap. The melt's height is fixed by an assumed volume for each oxide, which the added thickness mostly repeats.", "note": "This is one small glass. Its step scatters from glass to glass by 0.6 to 1.2 V, depending on the layer, so only the mean of many is a prediction. A state's shares are as the DFT code divides it among the atoms, and another division would give other shares.", "zero_of_the_shifts": "The blank only adds HfO₂ to HfO₂, which should shift nothing, yet its vacuum step lies 0.26 ± 0.05 V from that of the stack with no layer, for an unknown cause. So the zero of these shifts is unsure by about that much, and those from the blank were mostly more negative than the measured ones.", "threshold_shift_of_all_cells_V": {"mean": -1.664, "standard_error": 0.115, "cells": 126, "mean_from_the_stack_with_no_layer": -1.396}, "r2SCAN": {"vacuum_step_hafnia_less_silica_eV": 2.239, "slab_gap_eV": 2.226, "highest_filled_state_shares": {"O": 0.95, "Si": 0.0, "Hf": 0.05, "Nb": 0.0, "Rb": 0.0}, "lowest_empty_state_shares": {"O": 0.61, "Si": 0.37, "Hf": 0.0, "Nb": 0.0, "Rb": 0.02}, "threshold_shift_V": -3.857, "largest_force_left_eV_per_angstrom": 0.157, "dopants": {"Nb": {"effective_coordination_number": 4.23, "oxygen_bond_angstrom": 1.885, "share_of_its_oxygens_on_Si": 0.33, "share_of_its_oxygens_on_Hf": 0.56}, "Rb": {"effective_coordination_number": 5.06, "oxygen_bond_angstrom": 2.917, "share_of_its_oxygens_on_Si": 0.61, "share_of_its_oxygens_on_Hf": 0.35}}, "Si_O_Si_bridges": 46, "oxygens_on_one_Si": 5, "O_O_bonds": 0}, "structure_from_the_learned_potentials": {"cell_angstrom": [10.5, 10.5, 30.0], "elements": "O O O O O O Si Si O Si Si O Si Si O O O Si O O O O O Si O Si O O O O O O Si O O Si Si Si O Si O O O O Si O O O Si O O Si Si Si O Si O O O Si O Si O O O Si O O O Si O O O Hf O Hf O O Hf O O O O O Hf Hf O O O O O O Hf O Hf O O O O Hf O O O O O O Hf Hf Hf Hf O O Hf O O O Hf Hf O O O Hf O O O Hf Hf Hf O Hf O O O Hf Hf O O Hf O O O O O Hf O Nb O O O Rb O Rb O O Rb O Rb Rb Rb Nb", "tags": "0100101101011100000011111000011001011101100101010000111000100011111111112112211222121222121121121111222111121211222221222121222221211211121121111111111111111111", "positions_angstrom": [[6.141, 8.973, 7.621], [10.402, 3.916, 12.291], [9.391, 1.949, 9.381], [10.166, 5.298, 6.575], [0.827, 7.694, 10.141], [6.963, 2.756, 8.733], [8.326, 3.2, 9.504], [0.712, 10.009, 13.407], [1.742, 6.793, 5.803], [4.574, 8.882, 10.858], [8.683, 5.002, 7.181], [9.049, 0.576, 11.441], [8.817, 3.783, 12.451], [4.756, 0.499, 14.798], [5.403, 3.307, 6.776], [3.148, 7.397, 7.98], [1.824, 9.548, 8.304], [3.17, 6.574, 6.575], [3.683, 3.306, 8.753], [4.172, 9.455, 9.37], [5.902, 9.177, 11.676], [8.465, 2.479, 13.326], [9.007, 7.076, 11.452], [3.37, 3.418, 10.413], [4.403, 7.209, 10.64], [0.199, 6.823, 6.325], [8.494, 9.266, 6.897], [4.538, 7.1, 5.847], [6.724, 8.22, 5.326], [3.438, 1.926, 11.071], [2.495, 4.424, 13.246], [7.877, 6.436, 6.96], [0.592, 8.653, 8.891], [1.909, 4.097, 10.646], [10.077, 9.801, 9.374], [9.037, 0.408, 9.877], [0.089, 7.458, 11.579], [6.643, 9.173, 13.379], [7.638, 0.006, 9.135], [7.645, 6.49, 12.13], [5.284, 9.505, 14.33], [3.407, 5.007, 6.827], [8.854, 4.558, 8.754], [0.958, 6.243, 12.186], [5.357, 8.448, 6.264], [8.06, 5.13, 12.972], [4.016, 9.436, 6.606], [1.481, 0.67, 12.466], [8.147, 7.855, 6.115], [7.968, 3.675, 6.496], [6.979, 1.038, 6.788], [7.304, 10.127, 7.609], [3.064, 0.711, 12.174], [5.222, 5.834, 10.26], [5.804, 1.716, 15.163], [4.506, 4.257, 7.742], [0.11, 7.644, 7.727], [5.345, 5.358, 8.656], [6.823, 7.463, 13.109], [3.329, 9.028, 8.054], [9.567, 7.525, 5.347], [6.842, 2.643, 7.124], [8.062, 3.502, 11.027], [7.831, 9.037, 14.621], [3.921, 1.075, 13.493], [8.624, 0.883, 12.991], [4.499, 4.503, 10.918], [1.591, 9.426, 14.56], [6.696, 5.996, 10.879], [1.377, 4.64, 12.184], [0.2, 8.804, 12.414], [3.387, 9.664, 11.696], [10.298, 3.498, 24.672], [3.291, 9.068, 19.432], [8.555, 7.914, 18.946], [10.296, 10.189, 23.147], [5.046, 9.07, 22.86], [10.324, 5.188, 21.02], [5.039, 6.464, 20.498], [5.046, 6.348, 22.661], [5.047, 3.819, 22.85], [6.794, 3.499, 24.67], [3.27, 10.42, 21.024], [8.546, 9.074, 22.854], [5.004, 1.219, 20.538], [6.796, 4.937, 23.141], [10.299, 6.305, 24.612], [10.294, 1.055, 24.624], [8.497, 10.404, 19.102], [1.545, 9.069, 22.855], [10.325, 7.699, 20.702], [3.276, 2.476, 20.777], [1.545, 7.596, 24.244], [3.26, 5.157, 20.932], [3.217, 3.859, 19.27], [8.547, 3.824, 22.858], [1.464, 2.669, 18.93], [8.544, 6.807, 16.203], [6.778, 10.459, 21.02], [6.776, 9.119, 19.267], [5.054, 1.098, 22.663], [8.546, 6.351, 22.658], [3.293, 8.745, 24.674], [6.691, 2.429, 20.47], [1.624, 7.911, 18.898], [1.604, 10.404, 19.036], [7.008, 3.933, 19.163], [1.546, 2.35, 24.249], [8.548, 6.598, 20.504], [5.046, 7.598, 24.247], [6.784, 8.963, 17.241], [3.939, 0.648, 16.21], [10.298, 4.935, 23.141], [3.297, 6.302, 24.616], [1.551, 6.346, 22.658], [10.294, 8.746, 24.671], [3.296, 10.183, 23.146], [10.288, 9.156, 19.191], [6.796, 6.305, 24.615], [6.797, 8.747, 24.673], [8.547, 1.103, 22.663], [1.536, 1.284, 20.523], [1.548, 3.817, 22.854], [6.754, 7.668, 20.713], [3.298, 3.496, 24.671], [3.297, 4.935, 23.141], [8.545, 7.601, 24.243], [5.048, 2.351, 24.245], [3.299, 1.054, 24.615], [8.537, 1.285, 20.515], [1.542, 1.096, 22.666], [4.572, 2.238, 18.73], [6.464, 3.445, 17.249], [6.796, 10.189, 23.148], [10.331, 3.86, 19.481], [10.303, 10.44, 20.944], [6.849, 5.169, 20.946], [8.547, 2.351, 24.25], [3.278, 7.69, 20.886], [10.322, 2.456, 20.905], [6.801, 1.056, 24.623], [8.652, 5.178, 19.022], [3.667, 3.702, 16.758], [1.547, 6.573, 20.499], [5.061, 4.934, 19.087], [4.918, 2.406, 16.858], [7.18, 0.222, 13.06], [8.721, 2.686, 18.971], [4.884, 7.769, 18.928], [1.13, 1.038, 16.387], [10.045, 9.195, 17.116], [3.199, 7.442, 13.634], [1.519, 5.159, 18.982], [5.013, 10.266, 19.143], [0.854, 6.645, 16.45], [9.854, 0.331, 13.884], [1.069, 2.882, 7.847], [5.733, 6.314, 16.616], [5.244, 3.72, 13.463], [8.389, 8.56, 16.356]]}, "structure_after_r2SCAN": {"cell_angstrom": [10.5, 10.5, 30.0], "elements": "O O O O O O Si Si O Si Si O Si Si O O O Si O O O O O Si O Si O O O O O O Si O O Si Si Si O Si O O O O Si O O O Si O O Si Si Si O Si O O O Si O Si O O O Si O O O Si O O O Hf O Hf O O Hf O O O O O Hf Hf O O O O O O Hf O Hf O O O O Hf O O O O O O Hf Hf Hf Hf O O Hf O O O Hf Hf O O O Hf O O O Hf Hf Hf O Hf O O O Hf Hf O O Hf O O O O O Hf O Nb O O O Rb O Rb O O Rb O Rb Rb Rb Nb", "tags": "0100101101011100000011111000011001011101100101010000111000100011111111112112211222121222121121121111222111121211222221222121222221211211121121111111111111111111", "positions_angstrom": [[6.141, 8.973, 7.621], [10.391, 3.776, 12.3], [9.391, 1.949, 9.381], [10.166, 5.298, 6.575], [0.869, 7.674, 10.116], [6.963, 2.756, 8.733], [8.324, 3.196, 9.507], [0.654, 9.897, 13.254], [1.742, 6.793, 5.803], [4.547, 8.807, 10.856], [8.683, 5.002, 7.181], [8.918, 0.538, 11.446], [8.804, 3.67, 12.463], [4.379, 0.103, 14.737], [5.403, 3.307, 6.776], [3.148, 7.397, 7.98], [1.824, 9.548, 8.304], [3.17, 6.574, 6.575], [3.683, 3.306, 8.753], [4.172, 9.455, 9.37], [5.873, 9.12, 11.638], [8.393, 2.366, 13.331], [9.06, 6.837, 11.262], [3.358, 3.345, 10.42], [4.378, 7.136, 10.602], [0.199, 6.823, 6.325], [8.494, 9.266, 6.897], [4.538, 7.1, 5.847], [6.724, 8.22, 5.326], [3.395, 1.824, 11.017], [2.5, 4.246, 13.182], [7.877, 6.436, 6.96], [0.592, 8.653, 8.891], [1.876, 3.997, 10.602], [10.077, 9.801, 9.374], [9.026, 0.403, 9.888], [0.094, 7.322, 11.512], [6.582, 8.989, 13.526], [7.638, 0.006, 9.135], [7.712, 6.376, 12.055], [5.053, 9.222, 14.15], [3.407, 5.007, 6.827], [8.854, 4.558, 8.754], [0.974, 6.118, 12.123], [5.357, 8.448, 6.264], [8.101, 5.047, 12.957], [4.016, 9.436, 6.606], [1.323, 0.52, 12.2], [8.147, 7.855, 6.115], [7.968, 3.675, 6.496], [6.979, 1.038, 6.788], [7.304, 10.127, 7.609], [2.933, 0.564, 12.06], [5.2, 5.766, 10.279], [5.341, 1.27, 15.324], [4.506, 4.257, 7.742], [0.11, 7.644, 7.727], [5.345, 5.358, 8.656], [7.038, 7.458, 12.994], [3.329, 9.028, 8.054], [9.567, 7.525, 5.347], [6.842, 2.643, 7.124], [8.047, 3.43, 11.033], [7.415, 8.757, 14.999], [3.691, 0.876, 13.441], [8.578, 0.756, 13.03], [4.492, 4.421, 10.928], [1.637, 9.354, 14.325], [6.679, 5.89, 10.882], [1.363, 4.508, 12.152], [0.02, 8.658, 12.37], [3.284, 9.524, 11.622], [9.61, 2.101, 24.967], [2.6, 7.697, 19.76], [7.861, 6.555, 19.217], [9.608, 8.792, 23.442], [4.359, 7.673, 23.154], [9.634, 3.815, 21.32], [4.356, 5.123, 20.829], [4.358, 4.951, 22.955], [4.359, 2.422, 23.145], [6.107, 2.102, 24.965], [2.581, 9.047, 21.323], [7.858, 7.677, 23.149], [4.332, -0.132, 20.819], [6.108, 3.54, 23.435], [9.611, 4.908, 24.907], [9.606, -0.342, 24.919], [7.82, 9.057, 19.365], [0.858, 7.672, 23.15], [9.633, 6.334, 20.995], [2.63, 1.084, 20.985], [0.858, 6.199, 24.539], [2.544, 3.784, 21.226], [2.531, 2.544, 19.541], [7.859, 2.427, 23.153], [0.78, 1.299, 19.231], [7.708, 5.999, 15.955], [6.099, 9.064, 21.284], [6.084, 7.774, 19.573], [4.366, -0.299, 22.958], [7.858, 4.954, 22.952], [2.606, 7.348, 24.969], [6.018, 1.052, 20.824], [0.929, 6.538, 19.2], [0.931, 9.037, 19.324], [6.324, 2.592, 19.538], [0.858, 0.953, 24.544], [7.868, 5.238, 20.808], [4.358, 6.201, 24.542], [6.104, 7.79, 17.49], [3.505, -0.087, 16.102], [9.611, 3.538, 23.436], [2.609, 4.905, 24.911], [0.863, 4.949, 22.953], [9.607, 7.349, 24.966], [2.608, 8.786, 23.441], [9.604, 7.793, 19.51], [6.108, 4.908, 24.91], [6.109, 7.35, 24.968], [7.86, -0.294, 22.958], [0.866, -0.091, 20.82], [0.86, 2.42, 23.149], [6.077, 6.306, 21.007], [2.61, 2.099, 24.966], [2.61, 3.538, 23.436], [7.858, 6.204, 24.537], [4.36, 0.954, 24.54], [2.611, -0.343, 24.91], [7.85, -0.093, 20.82], [0.855, -0.3, 22.961], [4.077, 0.975, 18.945], [5.881, 2.453, 17.55], [6.109, 8.792, 23.443], [9.644, 2.469, 19.811], [9.619, 9.052, 21.219], [6.198, 3.807, 21.257], [7.859, 0.954, 24.544], [2.592, 6.312, 21.191], [9.644, 1.065, 21.215], [6.113, -0.341, 24.918], [7.985, 3.828, 19.309], [2.949, 2.67, 17.273], [0.853, 5.192, 20.813], [4.388, 3.613, 19.469], [4.32, 1.471, 17.134], [7.212, -0.008, 13.251], [8.015, 1.326, 19.3], [4.227, 6.44, 19.237], [0.648, -0.264, 16.754], [9.402, 7.916, 17.377], [3.057, 7.161, 13.944], [0.805, 3.791, 19.289], [4.295, 8.933, 19.415], [-0.331, 5.083, 16.992], [9.841, 0.2, 13.854], [1.085, 2.767, 7.882], [5.178, 5.122, 17.032], [5.263, 3.3, 13.556], [7.702, 7.675, 16.541]]}, "run_times": ["melt and quench of 2 cells with the learned potential PET-MAD, 64 runs (160 atoms): 2,134 to 6,205 s each on 4 vCPUs (AMD EPYC, Intel Xeon).", "r²SCAN relaxation, 126 runs (160 atoms): 122 to 906 s each on 16 vCPUs (AMD EPYC, Intel Xeon).", "HSE06 single point, 4 runs (160 atoms): 405 to 897 s each on 16 vCPUs (AMD EPYC, Intel Xeon)."]}